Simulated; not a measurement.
{"series": "Al(acac)I* → Al(acac)* + I* (acac is acetylacetonate, C5H7O2), on the clean faces of conductors", "what_changes": "the face", "about": "These values are gathered from the members' own records, and the series may have further members that aren't given here. A pair of members is compared in the methods that have both. The methods disagree on it if two put it in opposite orders, each by more than any stated margin, and it's otherwise too close to tell if one is within that margin. Signs are counted likewise. A percentage is null where the mean size is within the margin. Agreement between methods doesn't show that they're right.", "quantities": [{"quantity": "the reaction's energy, in eV", "methods_and_checks": ["Plane-wave PAW DFT. rev-vdW-DF2 made the structures and vibrations, from starts that learned potentials proposed, and r²SCAN+rVV10, optB88-vdW and RPBE are single points on those structures. optB88-vdW is close kin to rev-vdW-DF2, so their agreement shows little, and RPBE has no dispersion, so it binds large fragments too weakly. A star marks what is adsorbed. Each fragment is alone in its cell on a clean face, where a film that grows is crowded and rough. Energies are electronic, with no zero-point energy unless they say so. Against 9 binding energies of H, O and small molecules on Ru, Rh and Ir, derived from measurements, the mean absolute error was 0.33 eV (29% of the mean size) in rev-vdW-DF2, 0.49 (43%) in r²SCAN+rVV10, 0.33 (29%) in optB88-vdW and 0.29 (25%) in RPBE. In rev-vdW-DF2, all of them were too strong. RPBE's error is mostly that of NH₃ and two alkanes, which it binds too weakly or not at all. In rev-vdW-DF2, 7 differences between them of over 0.2 eV (0.61 on average) were 25% off, and 100% had the right sign. So rev-vdW-DF2 missed our pass mark (0.2 eV and 25%, with differences under 50% off and 85% right in sign). Trends between faces are barely tested. No measured case had a halogen, a precursor or a large ligand, or was on Mo or a compound. In all 26 whole reactions that were checked against tabulated enthalpies (of metal halides, carbonyls and RuO₄), all four methods put the way from the gaseous precursor to the film too far uphill, by a mean 1.6 to 1.9 eV a molecule (47% to 57% of the mean size). Their spread doesn't show this error, and how it's shared among the steps is unknown."], "members": [{"member": "Al₃Sc(111)", "rev-vdW-DF2": 0.14, "r²SCAN+rVV10": 0.17, "optB88-vdW": 0.25, "RPBE": -0.57}, {"member": "CoAl(110)", "note": "Al(acac)I* has a pose 0.30 eV lower in rev-vdW-DF2 that counts as broken, though its Al–I distance is only 3.44 Å, so its energy depends on where a bond is taken to end.", "rev-vdW-DF2": -0.4, "r²SCAN+rVV10": -0.47, "optB88-vdW": -0.29, "RPBE": -0.52}, {"member": "IrAl(110)", "rev-vdW-DF2": -0.29, "r²SCAN+rVV10": -0.33, "optB88-vdW": -0.24, "RPBE": -1.14}, {"member": "NiAl(100)", "rev-vdW-DF2": 0.21, "r²SCAN+rVV10": 0.32, "optB88-vdW": 0.35, "RPBE": 0.25}, {"member": "NiAl(110)", "rev-vdW-DF2": 0.06, "r²SCAN+rVV10": -0.08, "optB88-vdW": 0.21, "RPBE": -0.04}, {"member": "Ni₂Al₃(10-11)", "rev-vdW-DF2": 0.03, "r²SCAN+rVV10": 0.24, "optB88-vdW": 0.1, "RPBE": -0.06}, {"member": "RhAl(110)", "note": "Al(acac)I* has a pose 0.22 eV lower in rev-vdW-DF2 that counts as broken, though its Al–I distance is only 3.52 Å, so its energy depends on where a bond is taken to end.", "rev-vdW-DF2": -0.35, "r²SCAN+rVV10": -0.4, "optB88-vdW": -0.25, "RPBE": -0.49}, {"member": "η₂-CuAl(001)", "rev-vdW-DF2": 0.35, "r²SCAN+rVV10": 0.6, "optB88-vdW": 0.36, "RPBE": 0.53}, {"member": "θ-CuAl₂(001)", "note": "Al(acac)I* moves an atom of the slab by 0.79 Å, so it doesn't simply lie on the face as that was cut. Al(acac)* moves an atom of the slab by 0.81 Å, so it doesn't simply lie on the face as that was cut.", "rev-vdW-DF2": 0.59, "r²SCAN+rVV10": 0.63, "optB88-vdW": 0.65, "RPBE": 0.78}, {"member": "θ-CuAl₂(101)", "rev-vdW-DF2": 0.37, "r²SCAN+rVV10": 0.25, "optB88-vdW": 0.51, "RPBE": 0.22}]}, {"quantity": "the barrier, as the rise from the reactants to the highest of them, the top and the products, in eV"}]}